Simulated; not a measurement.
{"formula": "HfW2Fe9", "space_group": "R-3m", "property": "Bader charges", "method": {"name": "r²SCAN, with Bader's analysis of the density", "program": "our DFT code", "known_error": "In our tests on over 100 crystals, our DFT code's and VASP's mean charges of an element differed by 0.01 e in the median, and by about 0.3 e at most, in perchlorates, where our DFT code's match a calculation with all the electrons."}, "notes": ["Sites are numbered by element in the order of the structure's list, and are given only where an element's atoms differ by 0.05 e or more.", "A Bader charge is not an oxidation state: in a salt it's usually smaller, and in an alloy it also counts how the atoms share the space.", "Our own script averages the atoms' charges, and gives any maximum of the density on a bond between two like atoms of a non-metal or metalloid to those atoms.", "Electrons between the atoms, as in an electride, count as an atom's unless the density has a maximum there.", "The values leave out spin–orbit coupling.", "The remaining notes are on the crystal's structure and ground state.", "r²SCAN puts the magnetic metals Cr, Fe and Co too low in energy beside many of their compounds, so one that has been made can seem unstable, most of all where that element is among its competing phases.", "r²SCAN can give a metal moments that are too large, or that the real one lacks, and can choose the wrong order."], "values": {"mean_charges_e": {"Hf": 1.66, "W": 0.2, "Fe": -0.23}, "charges_of_unlike_sites_e": {"Fe1": -0.14, "Fe2": -0.4, "Fe3": -0.19}, "mean_basin_volumes_Å3": {"Hf": 13.8, "W": 17.0, "Fe": 12.2}}, "structure": {"cell": {"a": 4.81, "c": 23.569}, "sites": [["Hf", "3a", 0, 0, 0], ["W", "6c", 0, 0, 0.1477], ["Fe", "3b", 0, 0, 0.5], ["Fe", "6c", 0, 0, 0.3332], ["Fe", "18h", 0.1654, 0.8346, 0.2481]], "relaxed_in": "r²SCAN", "starting_structure": "a calculated one from the Alexandria database"}, "ground_state": {"method": "r²SCAN", "program": "our DFT code", "energy_above_hull_meV_per_atom": 139, "magnetic_order": "ferromagnetic"}, "run_times": {"this_property": ["Our DFT code, r²SCAN single point with Bader charges (12 atoms, 784 k-points, spin-polarised): 1.8 min on 16 vCPUs (Intel Xeon)."]}}